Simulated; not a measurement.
{"material": "amorphous SiO₂/largely crystalline HfO₂ with an oxide layer of 75% Ga and 25% La", "family": "dipole layers between amorphous silica and largely crystalline hafnia", "design": {"dopant": "Ga", "codopant": "La", "share": 25}, "added_cations_1e14_per_cm2": {"Ga": 5.44, "La": 1.81}, "method": "Learned potentials made this structure. NEP89 quenched the two films, and PET-MAD relaxed them, and then, with every mass set to 25 u, melted the middle of the stack at 5000 K, held it at 3200 K for 4.5 ps, cooled it to 1400 K in 9 ps and then to 100 K, and relaxed it. r²SCAN at 500 eV (PAW, Γ point, dipole correction) then relaxed it for up to 12 steps, towards 0.12 eV/Å. Atoms tagged 0 stayed where the potentials put them, and those tagged 2 moved as one body. The undoped stacks' and crystalline oxides' values were calculated beforehand in the DFT code, with the same PAW files. A threshold shift is the vacuum step of a blank, which is the same stack with a layer of HfO₂, less this stack's.", "check_against_measurements": "This method missed its check: for six elements, differences between mean shifts were 0.32 V off, where 0.25 was allowed and predicting no change gives 0.44. That supports a large change's direction, and not its size. The other quantities are unchecked. No measured shift was compared for Ga.", "limits": "There is no silicon channel, gate metal or fixed charge, and the layer was put at the interface by hand. The potentials have no explicit long-range electrostatics. PET-MAD's energies favour large dipoles more than r²SCAN's do, so it probably exaggerates differences between layers. The slab's free faces can set its gap. The melt's height is fixed by an assumed volume for each oxide, which the added thickness mostly repeats.", "note": "This is one small glass. Its step scatters from glass to glass by 0.6 to 1.2 V, depending on the layer, so only the mean of many is a prediction. A state's shares are as the DFT code divides it among the atoms, and another division would give other shares.", "zero_of_the_shifts": "The blank only adds HfO₂ to HfO₂, which should shift nothing, yet its vacuum step lies 0.26 ± 0.05 V from that of the stack with no layer, for an unknown cause. So the zero of these shifts is unsure by about that much, and those from the blank were mostly more negative than the measured ones. This layer's mean shift is negative from the blank and positive from the stack with no layer, so the calculation doesn't show which way it moves a threshold.", "threshold_shift_of_all_cells_V": {"mean": -0.151, "standard_error": 0.07, "cells": 128, "mean_from_the_stack_with_no_layer": 0.114}, "r2SCAN": {"vacuum_step_hafnia_less_silica_eV": -1.405, "slab_gap_eV": 3.899, "highest_filled_state_shares": {"O": 0.95, "Si": 0.0, "Hf": 0.05, "Ga": 0.0, "La": 0.0}, "lowest_empty_state_shares": {"O": 0.56, "Si": 0.03, "Hf": 0.12, "Ga": 0.28, "La": 0.02}, "threshold_shift_V": -0.269, "largest_force_left_eV_per_angstrom": 0.116, "dopants": {"Ga": {"effective_coordination_number": 3.84, "oxygen_bond_angstrom": 1.857, "share_of_its_oxygens_on_Si": 0.45, "share_of_its_oxygens_on_Hf": 0.6}, "La": {"effective_coordination_number": 5.47, "oxygen_bond_angstrom": 2.448, "share_of_its_oxygens_on_Si": 0.7, "share_of_its_oxygens_on_Hf": 0.5}}, "Si_O_Si_bridges": 41, "oxygens_on_one_Si": 15, "O_O_bonds": 0}, "structure_from_the_learned_potentials": {"cell_angstrom": [10.5, 10.5, 29.0], "elements": "O O O Si O O O Si Si Si O O O O Si O O O O O O O O O O Si Si O O O Si Si O Si O O Si O O O Si Si Si O Si O O Si O O O O O O O O Si O Si O O Si Si O Si O Si Si O Si O O O Hf O O Hf O O Hf O O O Hf O O Hf Hf Hf O O Hf Hf O O O Hf Hf O O O O O O O Hf O Hf Hf Hf O O O O O O O Hf O O Hf O O Hf O Hf O O O Hf Hf O Hf O O O O O O O O Hf Hf O O Ga O O Ga O O O O Ga La O Ga O La O Ga O Ga O", "tags": "10011101101011011000001010011010111000100000101001110010001011000011011122122111111212222111221121222212211112121222111122112111111121211222212111111111111111111111", "positions_angstrom": [[7.286, 10.218, 12.014], [8.244, 7.063, 5.166], [1.873, 1.411, 6.985], [1.025, 8.048, 15.634], [0.959, 5.12, 11.484], [2.483, 6.46, 10.158], [1.326, 9.439, 7.254], [7.367, 6.23, 10.825], [9.773, 2.562, 9.621], [7.905, 9.722, 8.461], [4.931, 3.16, 12.593], [9.821, 8.393, 6.444], [6.504, 7.596, 11.141], [9.498, 0.935, 12.763], [4.308, 3.884, 6.374], [5.612, 3.296, 10.11], [6.762, 4.99, 11.727], [9.495, 9.501, 8.791], [7.973, 9.884, 5.25], [5.726, 4.216, 5.651], [7.394, 2.097, 5.518], [3.8, 10.243, 7.479], [7.2, 2.303, 12.11], [7.485, 3.846, 7.567], [7.265, 5.845, 9.244], [7.238, 3.66, 5.954], [0.405, 1.994, 6.734], [0.598, 2.623, 10.551], [8.922, 6.497, 11.022], [1.698, 5.361, 7.721], [10.319, 1.946, 16.755], [2.68, 9.256, 8.102], [2.995, 3.813, 10.34], [3.252, 9.365, 11.279], [8.76, 1.454, 10.267], [7.784, 0.582, 7.58], [1.443, 4.853, 6.19], [3.001, 4.612, 5.68], [2.002, 3.093, 12.697], [8.394, 4.509, 5.176], [8.338, 4.94, 8.425], [3.43, 1.327, 7.374], [1.965, 6.646, 8.66], [0.536, 7.417, 8.717], [6.427, 9.193, 11.04], [4.382, 4.26, 7.978], [9.168, 4.062, 9.513], [0.031, 8.687, 7.846], [7.431, 8.528, 7.422], [2.628, 9.512, 9.767], [4.899, 9.666, 11.297], [10.439, 2.689, 19.851], [0.649, 3.451, 6.097], [0.347, 5.81, 5.387], [6.834, 9.737, 9.605], [4.195, 2.248, 6.287], [9.213, 5.822, 5.702], [9.158, 5.789, 7.329], [6.175, 3.483, 11.617], [9.852, 1.128, 5.854], [9.523, 0.572, 16.723], [1.621, 3.683, 11.226], [8.248, 0.815, 6.026], [3.086, 7.684, 8.041], [8.273, 8.459, 6.007], [10.147, 2.132, 8.129], [1.947, 6.502, 11.722], [4.191, 3.376, 9.337], [3.798, 1.894, 8.846], [8.267, 1.091, 11.793], [0.804, 7.532, 12.294], [3.18, 7.901, 12.037], [9.151, 1.084, 21.559], [5.227, 9.92, 22.259], [5.259, 0.377, 15.778], [3.953, 2.778, 23.457], [5.426, 6.241, 21.947], [1.244, 9.446, 14.918], [9.549, 7.9, 21.105], [5.489, 8.855, 16.408], [5.004, 4.007, 17.442], [7.567, 4.671, 18.672], [10.284, 2.75, 15.313], [2.847, 7.804, 23.203], [2.639, 5.298, 18.305], [1.059, 4.454, 21.764], [5.32, 2.708, 21.917], [7.78, 1.041, 23.095], [0.389, 6.45, 21.747], [5.807, 3.097, 15.205], [1.316, 1.89, 17.376], [8.417, 9.836, 17.84], [2.606, 4.457, 23.066], [3.408, 9.758, 23.652], [8.805, 3.796, 21.273], [7.179, 6.981, 20.888], [10.488, 2.652, 22.024], [6.06, 4.97, 15.959], [6.026, 8.189, 22.748], [6.875, 6.028, 23.444], [3.813, 4.361, 21.421], [6.341, 4.426, 21.54], [4.835, 5.64, 14.556], [8.741, 9.562, 23.057], [1.152, 8.399, 22.294], [0.888, 4.176, 18.786], [5.454, 2.73, 19.826], [4.383, 2.219, 16.267], [4.182, 4.318, 19.304], [8.002, 7.663, 22.618], [10.386, 5.688, 19.656], [9.149, 2.711, 23.576], [6.077, 6.766, 17.026], [1.476, 2.787, 23.629], [1.577, 6.212, 23.508], [1.131, 0.795, 22.088], [6.436, 9.828, 18.005], [6.944, 6.488, 18.919], [4.008, 8.501, 17.687], [1.675, 7.443, 19.991], [10.238, 9.891, 21.495], [3.88, 7.831, 21.545], [5.09, 9.591, 20.186], [3.529, 3.921, 13.76], [6.164, 0.098, 23.834], [8.439, 3.039, 19.435], [3.392, 1.84, 14.53], [5.038, 6.138, 19.708], [8.475, 7.743, 18.359], [10.45, 7.722, 18.99], [5.737, 0.753, 19.303], [2.216, 10.154, 19.537], [7.913, 4.354, 22.942], [8.131, 5.373, 15.658], [6.444, 0.98, 21.53], [9.862, 9.721, 19.414], [0.56, 5.069, 16.889], [6.674, 2.793, 23.425], [9.305, 6.087, 22.954], [3.83, 0.982, 21.581], [4.032, 6.069, 23.466], [3.346, 8.543, 19.541], [2.706, 1.177, 23.227], [2.882, 5.752, 12.954], [9.517, 3.187, 17.61], [8.469, 7.372, 15.231], [2.4, 7.042, 15.443], [2.517, 3.032, 19.447], [9.624, 4.388, 15.987], [2.994, 3.981, 15.71], [2.806, 0.03, 12.301], [0.741, 8.141, 17.247], [8.121, 7.396, 13.477], [2.384, 1.281, 18.821], [5.017, 0.534, 13.485], [7.722, 1.236, 18.902], [9.603, 7.137, 12.541], [7.693, 8.801, 16.083], [1.07, 0.877, 13.676], [4.791, 8.575, 14.486], [3.789, 7.16, 13.916], [4.142, 1.223, 18.078], [2.341, 5.497, 16.487], [10.288, 7.138, 15.072]]}, "structure_after_r2SCAN": {"cell_angstrom": [10.5, 10.5, 29.0], "elements": "O O O Si O O O Si Si Si O O O O Si O O O O O O O O O O Si Si O O O Si Si O Si O O Si O O O Si Si Si O Si O O Si O O O O O O O O Si O Si O O Si Si O Si O Si Si O Si O O O Hf O O Hf O O Hf O O O Hf O O Hf Hf Hf O O Hf Hf O O O Hf Hf O O O O O O O Hf O Hf Hf Hf O O O O O O O Hf O O Hf O O Hf O Hf O O O Hf Hf O Hf O O O O O O O O Hf Hf O O Ga O O Ga O O O O Ga La O Ga O La O Ga O Ga O", "tags": "10011101101011011000001010011010111000100000101001110010001011000011011122122111111212222111221121222212211112121222111122112111111121211222212111111111111111111111", "positions_angstrom": [[7.271, 10.299, 11.995], [8.244, 7.063, 5.166], [1.873, 1.411, 6.985], [0.962, 8.438, 15.606], [0.909, 5.218, 11.398], [2.493, 6.556, 10.174], [1.326, 9.439, 7.254], [7.336, 6.313, 10.802], [9.784, 2.584, 9.624], [7.905, 9.722, 8.461], [4.869, 3.341, 12.547], [9.821, 8.393, 6.444], [6.438, 7.664, 11.108], [9.42, 1.083, 12.831], [4.308, 3.884, 6.374], [5.609, 3.33, 10.089], [6.754, 5.066, 11.705], [9.495, 9.501, 8.791], [7.973, 9.884, 5.25], [5.726, 4.216, 5.651], [7.394, 2.097, 5.518], [3.8, 10.243, 7.479], [7.122, 2.366, 12.11], [7.485, 3.846, 7.567], [7.285, 5.881, 9.234], [7.238, 3.66, 5.954], [0.405, 1.994, 6.734], [0.603, 2.678, 10.571], [8.871, 6.609, 11.074], [1.698, 5.361, 7.721], [10.176, 2.408, 16.722], [2.68, 9.256, 8.102], [2.972, 3.886, 10.267], [3.229, 9.533, 11.269], [8.762, 1.503, 10.294], [7.784, 0.582, 7.58], [1.443, 4.853, 6.19], [3.001, 4.612, 5.68], [2.038, 3.298, 12.665], [8.394, 4.509, 5.176], [8.338, 4.94, 8.425], [3.43, 1.327, 7.374], [1.965, 6.646, 8.66], [0.536, 7.417, 8.717], [6.395, 9.271, 11.044], [4.382, 4.26, 7.978], [9.18, 4.085, 9.513], [0.031, 8.687, 7.846], [7.431, 8.528, 7.422], [2.61, 9.573, 9.754], [4.88, 9.79, 11.294], [10.289, 3.173, 19.826], [0.649, 3.451, 6.097], [0.347, 5.81, 5.387], [6.835, 9.769, 9.602], [4.195, 2.248, 6.287], [9.213, 5.822, 5.702], [9.158, 5.789, 7.329], [6.14, 3.574, 11.596], [9.852, 1.128, 5.854], [9.402, 1.022, 16.686], [1.617, 3.795, 11.179], [8.248, 0.815, 6.026], [3.086, 7.684, 8.041], [8.273, 8.459, 6.007], [10.147, 2.132, 8.129], [1.855, 6.605, 11.698], [4.183, 3.382, 9.326], [3.798, 1.894, 8.846], [8.224, 1.176, 11.811], [0.727, 7.658, 12.236], [3.111, 8.098, 12.063], [8.996, 1.557, 21.53], [5.073, 10.393, 22.231], [5.233, 0.785, 15.771], [3.799, 3.251, 23.429], [5.272, 6.714, 21.918], [1.253, 9.828, 14.899], [9.398, 8.374, 21.078], [5.373, 9.263, 16.406], [4.908, 4.415, 17.411], [7.419, 5.151, 18.644], [10.154, 3.195, 15.274], [2.692, 8.276, 23.175], [2.53, 5.721, 18.246], [0.904, 4.927, 21.736], [5.166, 3.181, 21.888], [7.626, 1.514, 23.066], [0.235, 6.923, 21.718], [5.618, 3.572, 15.112], [1.156, 2.382, 17.384], [8.296, 10.289, 17.806], [2.452, 4.93, 23.038], [3.253, 10.231, 23.624], [8.644, 4.261, 21.243], [7.034, 7.453, 20.855], [10.334, 3.125, 21.995], [5.954, 5.405, 15.948], [5.872, 8.662, 22.72], [6.721, 6.501, 23.416], [3.658, 4.834, 21.393], [6.187, 4.899, 21.511], [4.732, 6.037, 14.53], [8.586, 10.035, 23.029], [0.998, 8.871, 22.266], [0.763, 4.618, 18.745], [5.336, 3.183, 19.798], [4.307, 2.591, 16.235], [4.066, 4.771, 19.264], [7.847, 8.135, 22.59], [10.261, 6.147, 19.606], [8.995, 3.184, 23.548], [5.952, 7.209, 16.987], [1.321, 3.26, 23.6], [1.423, 6.685, 23.479], [0.976, 1.268, 22.06], [6.325, 10.221, 18.028], [6.817, 6.967, 18.894], [3.888, 8.946, 17.673], [1.537, 7.903, 19.976], [10.084, 10.364, 21.467], [3.726, 8.304, 21.517], [4.94, 10.05, 20.163], [3.541, 4.206, 13.758], [6.01, 0.571, 23.806], [8.287, 3.509, 19.402], [3.326, 2.139, 14.536], [4.903, 6.601, 19.671], [8.369, 8.182, 18.317], [10.332, 8.168, 18.948], [5.622, 1.198, 19.286], [2.079, 10.61, 19.492], [7.758, 4.827, 22.914], [8.016, 5.82, 15.619], [6.289, 1.452, 21.502], [9.733, 10.177, 19.38], [0.452, 5.492, 16.836], [6.52, 3.266, 23.396], [9.151, 6.56, 22.926], [3.676, 1.454, 21.552], [3.877, 6.542, 23.437], [3.204, 9.005, 19.519], [2.552, 1.65, 23.199], [2.769, 5.947, 12.958], [9.357, 3.641, 17.571], [8.375, 7.833, 15.199], [2.294, 7.398, 15.388], [2.398, 3.486, 19.425], [9.505, 4.837, 15.947], [2.882, 4.308, 15.677], [2.783, 0.244, 12.241], [0.66, 8.547, 17.211], [8.044, 7.816, 13.438], [2.26, 1.745, 18.794], [4.938, 0.782, 13.456], [7.585, 1.701, 18.847], [9.511, 7.403, 12.538], [7.596, 9.251, 16.049], [1.041, 1.213, 13.622], [4.669, 8.944, 14.492], [3.67, 7.502, 13.872], [4.022, 1.648, 18.066], [2.246, 5.845, 16.418], [10.193, 7.583, 15.023]]}, "run_times": ["melt and quench of 2 cells with the learned potential PET-MAD, 64 runs (164 atoms): 2,254 to 5,695 s each on 4 vCPUs (AMD EPYC, Intel Xeon).", "r²SCAN relaxation, 128 runs (164 atoms): 129 to 1,368 s each on 16 vCPUs (AMD EPYC, Intel Xeon).", "HSE06 single point, 4 runs (164 atoms): 398 to 776 s each on 16 vCPUs (AMD EPYC)."]}